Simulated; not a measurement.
{"material": "amorphous Mo₅₄B₄₀P₆", "nominal_atomic_percent": {"B": 40.0, "Mo": 54.0, "P": 6.0}, "how_its_cells_were_made": "The learned potential PET-MAD-S 1.6 cooled 6 melts of about 100 atoms (starting temperature 3500 to 3900 K) at 95 to 110 K/ps, with its pressure corrected to DFT's, to 45% of their starting temperature, and then to 300 K in a few ps. VASP, in r²SCAN at one k-point, without spin, then relaxed each glass's atoms and volume at 0 K. So fast a quench leaves more disorder than a real glass has, and the composition may really crystallise or unmix.", "cell": "Number 2 of 6. One cell's values scatter about the glass's.", "atoms_in_the_cell": {"B": 40, "Mo": 54, "P": 6}, "structure": {"method": "A learned potential's quench, relaxed in r²SCAN by VASP.", "cubic_cell_side_angstrom": 10.584, "positions_angstrom": {"B": [[9.6, 6.65, 2.28], [3.16, 8.77, 8.72], [1.51, 5.61, 9.7], [4.72, 7.09, 2.08], [4.79, 3.7, 3.65], [5.99, 9.5, 0.01], [0.56, 2.68, 8.6], [3.23, 1.42, 9.92], [9.89, 10.26, 10.11], [5.93, 2.88, 6.91], [1.84, 6.12, 3.31], [0.19, 5.81, 3.08], [1.19, 1.2, 3.56], [2.66, 10.16, 7.63], [5.3, 6.98, 9.32], [6.02, 9.63, 7.35], [7.68, 1.38, 2.82], [10.52, 2.5, 1.74], [2.72, 6.42, 6.52], [0.9, 1.95, 5.2], [5.21, 2.79, 5.13], [4.46, 2.87, 0.7], [0.87, 7.0, 9.08], [7.51, 3.54, 6.76], [8.87, 1.93, 1.72], [0.53, 8.62, 5.38], [9.23, 9.67, 2.74], [10.19, 6.99, 7.93], [1.5, 3.61, 5.75], [1.53, 1.79, 9.67], [5.29, 3.74, 2.02], [3.29, 6.49, 1.43], [8.39, 6.47, 1.16], [4.5, 6.19, 6.49], [8.4, 3.72, 5.32], [9.9, 3.85, 8.66], [8.52, 7.35, 8.46], [7.56, 10.31, 3.34], [3.55, 6.42, 3.14], [2.82, 5.52, 0.15]], "Mo": [[0.34, 8.24, 3.25], [7.06, 7.5, 10.39], [1.42, 8.22, 7.34], [8.93, 5.51, 4.19], [7.94, 8.0, 2.99], [5.85, 5.01, 8.23], [4.09, 8.2, 0.19], [1.01, 3.79, 3.5], [9.22, 8.28, 6.48], [3.86, 3.86, 6.93], [5.27, 7.23, 4.34], [0.08, 0.24, 1.7], [7.3, 1.68, 5.47], [9.54, 2.34, 3.83], [3.31, 6.48, 8.61], [9.83, 2.59, 6.72], [4.72, 0.88, 6.34], [2.13, 1.93, 7.29], [2.22, 1.96, 1.42], [9.97, 10.58, 4.76], [2.01, 10.41, 5.4], [9.6, 1.85, 10.15], [2.56, 7.81, 4.68], [6.77, 2.61, 0.88], [4.14, 8.63, 6.68], [0.67, 6.03, 5.37], [5.5, 1.12, 3.36], [0.19, 0.12, 8.03], [5.03, 5.35, 0.28], [5.1, 2.34, 9.0], [4.69, 0.55, 0.88], [7.06, 3.43, 3.42], [2.81, 10.27, 2.65], [1.04, 4.87, 7.66], [2.95, 3.64, 9.54], [8.73, 5.35, 7.01], [1.03, 6.43, 1.14], [6.19, 4.88, 5.41], [6.79, 9.51, 5.3], [7.78, 3.38, 8.89], [5.69, 9.1, 2.34], [7.83, 9.58, 8.84], [9.67, 8.37, 0.62], [3.16, 4.3, 2.05], [6.5, 7.37, 7.36], [9.63, 5.8, 9.75], [4.73, 10.4, 8.86], [9.18, 4.35, 1.73], [6.6, 5.73, 2.31], [7.83, 10.44, 1.07], [1.95, 10.16, 9.97], [3.3, 5.02, 4.77], [0.7, 3.82, 0.1], [3.09, 2.21, 4.41]], "P": [[4.33, 9.68, 4.44], [8.63, 0.15, 6.81], [1.6, 8.75, 1.24], [7.1, 1.13, 9.55], [7.54, 7.07, 5.23], [7.47, 4.96, 0.0]]}}, "density": {"method": "The volume that VASP's r²SCAN gave after the learned potential's quench.", "known_error": "Against 31 measured amorphous metals it was 3% high on average, and its root-mean-square error in a change was 9%.", "g_per_cm3": 8.12}, "resistivity": {"method": "Calculated by the Kubo–Greenwood formula, in r²SCAN without spin, by our plane-wave PAW DFT code, at 500 eV on a shifted 3×3×3 mesh. The formula's delta function is broadened to a half-width of 0.1 eV at 1/e of its height. The conductivity is averaged over the axes. The structure is VASP's relaxed one, with no thermal motion, so the temperature enters only by the Fermi function. Spin–orbit coupling, localisation beyond the cell, and a real sample's impurities, voids and surfaces are left out.", "known_error": "It narrowly missed our bar on 93 measured amorphous metals with under 40% of Mn, Fe and Co. It was about 10% low on average, and the root-mean-square error of the logarithm was 26% (32% among films), against 53% for one constant. By a split made afterwards, the 71 that are based on transition metals give 21% against 28%, with 83% of clearly different pairs in the right order, where our bar is 85%. All ten that measure over 300 µΩ cm came out at 0.4 to 0.7 of that. Only one of the 93 held nitrogen, and none was a boride or phosphide of an early transition metal.", "cautions": ["Some of these results are doubtful; see the notes after them."], "at_300_k_microohm_cm": 154.0, "at_other_broadenings_microohm_cm": {"0.05 eV": 176.0, "0.2 eV": 143.0, "0.4 eV": 139.0}, "notes_on_the_results": {"cautions": ["In this cell, the program found no broadening at which the conductivity is level at 300 K.", "Among the checked alloys that were calculated at 100 to 200 µΩ cm, one constant did as well as this method (22%), so a small difference from another such alloy may not be real."]}}, "density_of_states": {"method": "Our sums over the same levels, in r²SCAN without spin, by our plane-wave PAW DFT code, each broadened by exp(−x²/s²) with s = 0.15 eV, and counting both spins.", "known_error": "It wasn't checked against measurements. A measured Sommerfeld coefficient is larger than the bare one, by the electrons' coupling to vibrations and spins.", "at_the_fermi_level_per_ev_and_atom": 0.49}, "run_times": ["r²SCAN ground state and Kubo–Greenwood sums in our DFT code (100 atoms): 104 s on 16 vCPUs (AMD EPYC)."]}